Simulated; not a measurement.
{"formula": "AcIrH4", "space_group": "C2/c", "property": "refractive index and optical absorption", "method": {"name": "r²SCAN with spin–orbit coupling, by independent particles, with the shift that would give HSE06's gap without the coupling, and without excitons, local fields or phonons", "program": "dft", "known_error": "In our tests it missed 15 measured gaps of compounds of Tl, Pb or Bi by 0.4 eV on average, mostly too low, and eight refractive indices were 4% too high."}, "notes": ["Each transition is smeared by 0.1 eV, which limits how well an onset is placed.", "The onsets share the error of HSE06's gap. In our tests on nine compounds of Pd, Pt or Ir without moments, none an oxide, fluoride or chloride, HSE06 missed the measured gap by 0.3 eV on average, either way.", "The remaining notes are on the crystal's structure and ground state.", "The gap in r²SCAN is typically 20 to 30% too narrow, by our tests.", "With spin–orbit coupling a gap in r²SCAN is usually too narrow, so it needn't be nearer the real one than the gap without."], "caution": "Some of these results are doubtful; see the notes after them.", "structure": {"cell": {"a": 8.141, "b": 4.813, "c": 7.707, "beta": 105.17}, "sites": [["Ac", "4e", 0, 0.2187, 0.25], ["Ir", "4c", 0.25, 0.25, 0], ["H", "8f", 0.0416, 0.2889, 0.912], ["H", "8f", 0.2058, 0.0546, 0.5803]], "relaxed_in": "r²SCAN", "starting_structure": "a calculated one from the Open Quantum Materials Database"}, "values": {"refractive_index_at_long_wavelengths": 2.79, "electronic_permittivity": 7.84, "refractive_index_at_589_nm": 3.38, "refractive_index_at_589_nm_by_polarisation": {"at 36° from a": 2.93, "along b": 3.11, "at 21° from c": 4.1}, "birefringence_at_long_wavelengths": 0.443, "birefringence_at_589_nm": 1.166, "abbe_number": null, "onset_of_direct_absorption_at_1_per_μm_eV": 2.0, "onset_above_band_gap_eV": 0.0, "onset_of_direct_absorption_at_10_per_μm_eV": 2.4, "direct_absorption_at_589_nm_per_μm": 3.3, "efficiency_of_an_ideal_solar_cell_0.5_μm_thick_by_direct_absorption_percent": 22.2}, "ground_state": {"method": "r²SCAN", "program": "dft", "energy_above_hull_meV_per_atom": 0, "magnetic_order": "none"}, "notes_on_the_results": {"notes": ["Every transition is moved up by 0.46 eV, which without the coupling would make the least direct gap 2.28 eV, as in HSE06. The coupling narrows r²SCAN's least direct gap by 0.27 eV, to 1.54 eV, which the shift makes 2.00 eV. It narrows r²SCAN's band gap by 0.24 eV, and the same change turns the 2.24 eV in HSE06 into 2.00 eV.", "Some polarisation reaches 1 per μm at 2.00 eV, and at 2.28 eV all of them do, a spread of 0.28 eV. The first polarisation lies at 23° from c and the last at 36° from a, 88° apart.", "Up to 9 eV, the mean ε₂, smoothed by 0.1 eV, has peaks of 8.7 at 3.0 eV and 6.5 at 7.3 eV.", "Light of 589 nm lies above the direct gap, so the index there is the real part of a complex one, which we haven't tested and which can change fast with the wavelength. The mean index rises by 0.4269 from 656 to 486 nm, for an Abbe number of 5.6, which doesn't count, since the crystal absorbs at or near those wavelengths.", "The mean indices, the absorption, its onsets and the efficiency are from n and k averaged over the three principal polarisations, whose permittivities are the eigenvalues of the complex tensor. The electronic permittivity is the mean of those eigenvalues in the static limit, and so needn't be the mean index squared. At 589 nm the three polarisations have indices of 2.93, 3.11 and 4.10, and coefficients 4πk/λ of 0.20, 1.2 and 8.5 per μm. The onsets that are given for single polarisations are for linear ones, which needn't be these. Where the polarisations differ much, a real film or powder can be far from their mean, depending on its grains' size and orientation.", "Sunlight (AM1.5G) offers 14.6 mA/cm² above the band gap of 2.00 eV, of which a film 500 nm thick on a mirror, with no reflection at its front, absorbs 14.2. With only the radiative loss of a perfect absorber with that gap, a film's efficiency would be 22.2%.", "Without the coupling, by the same functional and shift, absorption would reach 1 per μm at 2.28 eV, which is 0.04 eV above its band gap of 2.24 eV; the spread between polarisations would be 0.32 eV; the index at 589 nm would be 3.17; a film's efficiency would be 16.3%."]}, "run_times": {"this_property": ["r²SCAN single point (12 atoms, 64 k-points): 7 s on 4 vCPUs (Intel Xeon).", "HSE06 single point with band energies (12 atoms, 64 k-points, bands at 7 k-points): 19 s on 16 vCPUs (Intel Xeon).", "r²SCAN+SOC single point with band energies (12 atoms, 64 k-points, with a search for the band edges over many further k-points): 3.0 min on 16 vCPUs (Intel Xeon).", "r²SCAN+SOC single point with independent-particle optics (12 atoms, 147 k-points, 3,969-point k-mesh for the optics, 136 empty bands): 20 min on 32 vCPUs (Intel Xeon).", "r²SCAN single point with independent-particle optics (12 atoms, 147 k-points, 3,969-point k-mesh for the optics, 68 empty bands): 3.1 min on 16 vCPUs (Intel Xeon).", "r²SCAN single point with independent-particle optics (12 atoms, 108 k-points, 68 empty bands, k·p interpolation between the k-points): 7.3 min on 4 vCPUs (Intel Xeon).", "Together these used 13 vCPU-hours."]}}